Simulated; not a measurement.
{"formula": "Tl3BSe3", "space_group": "P2_1/m", "property": "point defect", "of": {"defect": "Se vacancy", "site": ["Se", "4f", 0.2456, 0.5822, 0.1669]}, "method": {"name": "r²SCAN+rVV10 supercell at one k-point, searched from several starting structures in PBEsol, corrected for its size, and set against HSE06's band edges", "program": "VASP 6.6.1, with our DFT code for the band edges and the permittivity, and pydefect 0.10.1 for the correction", "known_error": "Seven anion vacancies' levels were 0.6 eV from measured ones on average; formation energies were 0.5 eV off for Schottky and Frenkel pairs, nearly all in halides, and a like calculation of neutral oxygen vacancies was 0.8 eV off."}, "notes": ["Charges from +2 to 0 were calculated, in a supercell of 56 atoms whose images lie 12.2 Å apart. There, at one mean-value k-point, away from Γ, VASP relaxed seven defect structures with PBEsol, and then, with r²SCAN+rVV10, the best at each charge that the defect held. A relaxation stops, often at its first step in the second functional, once it is predicted to gain under 4 meV more in the first or 8 meV in the second, and that gain is counted. One that runs out of steps may have up to 50 meV left. The size correction (after Kumagai and Oba) uses a static permittivity of 22 to 32 by axis. Of two sites it is on the one that is lowest at a charge of +2, by 0.03 eV in PBEsol. Its other charges were started only there, and on another site its levels may differ.", "Only the nearest neighbours are listed, so longer bonds may be left out.", "The remaining notes are on the crystal's structure and ground state.", "Without spin–orbit coupling, a narrow gap in r²SCAN+rVV10 of a compound of Sb, Te, Hg or Tl can be too wide as well as too narrow.", "With spin–orbit coupling a gap in r²SCAN+rVV10 is usually too narrow, so it needn't be nearer the real one than the gap without."], "caution": "Some of these results are doubtful; see the notes after them.", "structure": {"cell": {"a": 5.546, "b": 10.098, "c": 6.832, "beta": 97.01}, "sites": [["Tl", "2e", 0.1921, 0.25, 0.0201], ["Tl", "4f", 0.2679, 0.5571, 0.6672], ["B", "2e", 0.6071, 0.25, 0.7389], ["Se", "2e", 0.3106, 0.25, 0.5519], ["Se", "4f", 0.2456, 0.5822, 0.1669]], "relaxed_in": "r²SCAN+rVV10", "starting_structure": "a measured one from the Crystallography Open Database"}, "values": {"host_band_gap_eV": 1.23, "stable_charges": [2, 0], "further_charges_may_be_stable": true, "transition_levels": [{"charges": "+2/0", "above_valence_band_eV": 0.98, "below_conduction_band_eV": 0.26}], "formation_energy_with_fermi_level_at_valence_band_top_eV": {"+2": 0.84, "+1": 1.84, "0": 2.8}, "formation_energy_with_fermi_level_in_mid_gap_eV": 2.08, "growth_for_these_energies": {"favours_the_defect": "most", "chemical_potentials_from_elements_at_0_K_eV": {"Se": -0.31}, "in_equilibrium_with": ["solid Tl₄B₉Se₉ (structure by analogy)", "solid Tl₂Se (structure by analogy)"]}, "opposite_growth": {"chemical_potentials_from_elements_at_0_K_eV": {"Se": -0.15}, "in_equilibrium_with": ["solid TlBSe₂ (structure by analogy)", "solid TlSe from the Materials Project"], "adds_to_formation_energy_eV": 0.16}, "capture_of_a_carrier": {"charge_before": 0, "captures": "hole", "zero_phonon_line_eV": 0.96, "relaxation_energy_eV": 0.89, "mean_phonon_energy_meV": null, "huang_rhys_factor": null, "classical_barrier_to_nonradiative_capture_eV": null, "emission_peak_if_radiative_eV": null, "emission_width_at_300_K_eV": null}}, "ground_state": {"method": "r²SCAN+rVV10", "program": "our DFT code", "energy_above_hull_meV_per_atom": 0, "magnetic_order": "none"}, "notes_on_the_results": {"notes": ["Aligned by the mean electrostatic potential, HSE06's valence-band top lies 0.10 eV below r²SCAN+rVV10's, and its conduction-band bottom 0.09 eV above r²SCAN+rVV10's, whose gap is 1.05 eV with the supercell's settings. These values leave out spin–orbit coupling, which narrows the ground state's gap by 0.14 eV. Unless it is said below, a deep level stays put while those edges move, so its depth changes by that edge's shift.", "The level (+2/0) takes more than one electron at once, but there the charge +1 lies 0.02 eV higher, so near that a negative U isn't shown.", "At a charge of +2, its nearest B (at first 1.96 Å away) moves about 0.65 Å outwards. At a charge of 0, one Tl atom nearby moves 1.7 Å towards the site, and then has 1 B at 2.69 Å, 2 Se at 2.90 to 3.26 Å and 2 Tl at 3.51 to 3.56 Å.", "At a charge of 0 the defect can capture a hole from the valence-band top, which frees 0.96 eV. The atoms then rearrange, by 36.1 amu^½ Å in mass-weighted distance, and give 0.89 eV to phonons, so the emission peaks at 0.06 eV. Of that relaxation, 0.11 eV is the correction for the cell's size, mostly for the ions' polarisation beyond it. The motion and its forces are only those within the cell. An atom moves by 1.5 Å or more, so that distance is too long if a like site lies nearer. By the forces that set off that motion, the phonons' mean energy is 26 meV, and so the Huang–Rhys factor is 35. That makes the band 0.36 eV wide at half its height in the cold, and 0.53 eV at 300 K. The two states' parabolas cross 0.00 eV up, which is the classical barrier to capture without light. Any error in HSE06's gap passes into these energies. This capture is at the level (+1/0), 0.96 eV above the valence-band top and 0.28 eV below the conduction-band bottom. That isn't among the levels above, since the state at a charge of +1 misses being stable by 0.02 eV where it comes nearest. In that state, with one unpaired electron and 31% of the atoms' spin on one B, one B atom nearby moves 1.0 Å away from the site, and then has 2 Se at 1.84 Å. One pair of parabolas doesn't describe so long a move, so the phonons' energy, the Huang–Rhys factor and the barrier can't be trusted. By these energies so much of what the capture frees goes to phonons that it would hardly give light, so its peak and width are only for information. In our tests in GaN, this method's emission peaks were 0.15 to 0.9 eV too low.", "No run was made at a negative charge, since the search stops where PBEsol shows no level of the defect's own for more electrons, so such a state isn't ruled out."]}, "run_times": {"this_property": ["Our DFT code, r²SCAN single point (14 atoms, 24 k-points): 13 s on 4 vCPUs (AMD EPYC).", "Our DFT code, r²SCAN single point (14 atoms, 108 k-points): 11 s on 16 vCPUs (AMD EPYC).", "Our DFT code, r²SCAN single point with band energies, 3 runs (14 atoms, 24 k-points): from 10 s (bands at 57 k-points) to 13 s (bands at 78 k-points) on 16 vCPUs (AMD EPYC), summing to 33 s.", "Our DFT code, HSE06 single point with band energies (14 atoms, 40 k-points, bands at 5 k-points): 4.2 min on 16 vCPUs (AMD EPYC).", "Our DFT code, r²SCAN single point with band energies (14 atoms, 72 k-points, bands at 4 k-points): 17 s on 4 vCPUs (AMD EPYC).", "Our DFT code, r²SCAN DFPT Γ-point phonons, permittivity and Born charges with their ground state (14 atoms, 60 k-points, further k-points of its own for the field's response): 2.7 min on 16 vCPUs (AMD EPYC).", "pydefect, finite-size charge corrections, 10 runs: 2 to 4 s each on 4 vCPUs, summing to 28 s.", "Its runs, timed or not, include those on the perfect crystal, and any on an element, but not those behind its hull of competing phases."]}}